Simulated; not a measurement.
{"formula": "SrMo(BO3)2", "space_group": "R-3", "property": "orbital make-up of the electronic states", "method": {"name": "r²SCAN+U (U = 2.7 eV on Mo), with Löwdin's projections of the states", "program": "our DFT code", "known_error": "In our tests on eleven compounds of Cr to Ni, VASP's U, which acts on other orbitals than our DFT code's, gave the d states 1 to 9 points more of the valence edge, in one made the lowest empty state another band's, and moved the d states' centre up by up to 0.4 eV and the anion's p down by up to 0.6 in the five where those were compared, while another choice of orbitals often changes a share by 10 to 60% of itself."}, "notes": ["Our DFT code projects the states on free atoms' orbitals, made orthogonal by Löwdin's method, and our own script averages over energy, so counts and shares are approximate.", "A shell's centre is the mean energy of the middle 80% of its filled states, over all its element's atoms, and its marks are the means around their 10% and 90% points. Its count includes its share of the bonds, so a formally empty shell has one too.", "What a shell has below the lowest energy that is counted, as in the 2s bands of N, O and F, is left out, so its count can be short.", "Energies are from the valence-band top, and states are counted down to −12 eV. A shell may have gaps between its marks, so its centre is a mean and needn't be a level. Weight in a distant band can pull a mark far out, and the centre too.", "The U lowers the filled states of the shell that it acts on and raises the empty ones, so these figures depend on its size.", "The shares of the highest filled and the lowest empty state are means over any states that are degenerate with them. Those within 0.3 eV can differ, since a flatter band nearby can outweigh that state.", "The rest of the states lies in shells that aren't named, such as most elements' outer s, or in no orbital, as between the atoms. Most metals' empty p shells aren't projected on, so their neighbours' counts and shares take in part of that weight.", "The empty d shell of Sr is projected on for the shares, and not for the counts.", "The d shell of Sr is wide enough to take in part of the neighbours' states, so its weight in the filled states can be too high.", "The remaining notes are on the crystal's structure and ground state.", "The gap in r²SCAN+U may be too narrow, but a U on Mo or W can also open a gap in a crystal that is really a metal.", "r²SCAN+U can choose the wrong magnetic order, or give one to a crystal that really has none."], "caution": "The crystal's structure or ground state is in some doubt; see the notes after the results.", "values": {"filled_shells": {"Mo 4d": {"electrons_per_atom": 3.7, "centre_eV": -3.65, "lower_mark_eV": -7.2, "upper_mark_eV": -0.2}, "B 2p": {"electrons_per_atom": 1.0, "centre_eV": -5.6, "lower_mark_eV": -6.8, "upper_mark_eV": -3.6}, "O 2p": {"electrons_per_atom": 5.0, "centre_eV": -3.93, "lower_mark_eV": -6.9, "upper_mark_eV": -1.8}}, "shares_within_0.3_eV_of_the_valence_band_top_percent": {"Mo 4d": 48, "O 2p": 45, "B 2p": 2, "Sr 4d": 1, "the rest": 3}, "shares_within_0.3_eV_of_the_conduction_band_bottom_percent": {"Mo 4d": 76, "O 2p": 16, "B 2p": 5, "Sr 4d": 1, "the rest": 3}, "shares_of_the_highest_filled_state_percent": {"Mo 4d": 47, "O 2p": 47, "B 2p": 2, "the rest": 4}, "shares_of_the_lowest_empty_state_percent": {"Mo 4d": 80, "O 2p": 8, "B 2p": 6, "Sr 4d": 3, "the rest": 2}, "other_spins_edge_below_the_valence_band_top_eV": 1.36, "other_spins_edge_above_the_conduction_band_bottom_eV": 1.22, "top_and_bottom_have_opposite_spins": false}, "structure": {"cell": {"a": 4.938, "c": 16.734}, "sites": [["Sr", "3a", 0, 0, 0], ["Mo", "3b", 0, 0, 0.5], ["B", "6c", 0, 0, 0.2363], ["O", "18f", 0.034, 0.4151, 0.9053]], "relaxed_in": "r²SCAN+U (U = 2.7 eV on Mo)", "starting_structure": "a calculated one from the Alexandria database"}, "ground_state": {"method": "r²SCAN+U", "program": "our DFT code", "energy_above_hull_meV_per_atom": 39, "magnetic_order": "ferromagnetic", "kind_of_order_is_decided_in_this_method": false}, "notes_on_the_results": {"notes": ["The remaining notes are on the crystal's structure and ground state.", "The magnetic order is undecided, since the lowest states are too close to rank with confidence.", "The gap depends on the order: in r²SCAN+U and on the same k-points, another state, with opposed spins and no net moment, has a gap that is 0.10 eV wider.", "The electrons with a U may settle in several states, and this is the lowest that a search found in this cell."]}, "run_times": {"this_property": ["Our DFT code, r²SCAN+U single point with density of states, 2 runs (10 atoms, 6×6×6 k-mesh, 14×14×14 k-mesh for the density of states, spin-polarised): 25 to 30 s each on 16 vCPUs (AMD EPYC).", "Of these, the runs added for the analysis of the shells (methods run: r²SCAN+U) used 6.7 vCPU-minutes.", "Of these, the runs added for the analysis of the band edges (methods run: r²SCAN+U) used 8.0 vCPU-minutes.", "A calculation may also rest on runs that weren't added for it."]}}